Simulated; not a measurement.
{"title": "On LiF(100), TiBr₄ hands one Br to one Li atom, and leaves with one of the surface's halogen atoms", "sort": "barrier of a ligand exchange", "process": "A model of a step in thermal atomic layer etching. Materials and reagents are varied systematically, so this pair needn't be a known or workable etch.", "equation": "F* + TiBr₄ → Br* + TiFBr₃", "notation": "A star marks what is bound to the surface. Each gas is the one written molecule, though some would condense or form dimers, as those of Al and Ga do strongly.", "surface": "LiF(100). The reacting atom is one of the top Li atoms, chosen for its low coordination. It starts with 5 F as neighbours, of which no F is terminal. Only paths that hand the ligand to that atom were searched.", "series": [{"series": "On fluorides and fluorinated surfaces, TiBr₄ hands one Br to a metal atom, and leaves with one of the surface's halogen atoms", "what_changes": "the surface", "here": "LiF(100)"}, {"series": "On LiF(100), a reagent hands one Br to one Li atom, and leaves with one of the surface's halogen atoms", "what_changes": "the reagent", "here": "TiBr₄"}, {"series": "On LiF(100), TiL₄ hands one L to one Li atom, and leaves with one of the surface's halogen atoms", "what_changes": "the ligand L", "here": "Br"}], "method": {"slab": "The slab was cut from the crystal, at r²SCAN+rVV10's lattice, as a stoichiometric and nonpolar one whose ending the learned potential PET-MAD chose. Both its sides were relaxed in r²SCAN+rVV10 before its lowest atoms were held. For this record DFT relaxed all but the 60 held atoms of the slab's 150 (Li₇₅F₇₅), in a periodic cell of 11.58 by 11.58 Å at 118° (1.18 nm²) that is 27.5 Å high.", "dft": "Plane-wave PAW DFT, with a cutoff of 570 eV (around which the plane waves fade out), the Γ point alone, Gaussian smearing of 0.02 eV and a dipole correction. Each gas is one molecule in a box, at the same cutoff. Structures were converged on r²SCAN+rVV10's own forces, to 0.03 eV/Å unless a doubt says otherwise, by our optimiser, in which a learned potential only chooses the next point. Each energy is then a single point with a search for lower electronic states, magnetic ones included. The values in HSE06-D3(BJ), rev-vdW-DF2, RPBE and ωB97M-V are such single points on r²SCAN+rVV10's structures, and not those methods' own minima or saddles. RPBE has no dispersion term, so can put a state that dispersion binds, as it does a large adsorbed molecule, far too high.", "search": "Paths were searched with the potential PET-MAD (PET-MAD-S 1.6, learned from r²SCAN without spin), with D3(BJ) added. From 64 choices of reacting atoms it relaxed 223 poses with the bonds half made, tried to climb from 25 of them to saddles, and drove the bonds from 20 other starts, and found 21 paths, repeats included. The choices were of these sorts: Ti goes to a bridging F of the same Li atom; Ti goes to a bridging F that isn't bonded to that Li atom. 2 of the lowest paths were then tried in DFT. The record gives one that runs downhill from the gas if there is one, and otherwise the lowest, preferring those without side reactions. Each saddle has a negative curvature in DFT, and was followed down on both sides. A lower path, or another reaction altogether, may exist. Any barrier between the gas and the path's start wasn't searched for in DFT. Where a path's products lie above its saddle, it was ranked mostly by their energy in the potential. The potential also searched for deeper bound states, from about 30 starts in which the ligand had already passed. In r²SCAN+rVV10, none had a rise to the products over 0.1 eV above the path's largest.", "zero_point_terms": "They are harmonic, from the vibrations of 15 atoms at and around the reacting bonds, with all the others held.", "warnings": "The optimiser's points go through the program's interface for dynamics, which can warn of a trajectory's energy whenever the search jumps to an unrelated structure. A real change of electronic state at a given structure shows against its single point, and is then listed as a doubt."}, "known_errors": ["This sort missed our check against the temperatures at which chlorosilanes begin to exchange Cl for F on fluoride powders, which tests only an order. Over 14 cases, the path's highest point over the free reagent in r²SCAN+rVV10 put 16 of 22 like pairs (73%) in the measured order, where the mark was 75% and chance gives 50%. No other reagent or sort of surface was tested. Si(CH₃)₄, which doesn't react, lay above SiCl₄ on 5 of the 5 fluorides that have both values, where the mark was 5 of 6. No single step's measured barrier was found.", "A search with twice the effort and another seed led DFT to a highest saddle or a product over 0.1 eV lower in 8 of 28 repeated cases (by up to 1.19 eV), and to another sort of outcome in 3. On bare oxides alone, it found a lower one in 4 of 7. A finer k-mesh changed 14 cases' energies by 0.003 eV on average (0.4% of their mean size), and by at most 0.01.", "Molecules and crystals passed our check of the changes between like cases, against measured or tabulated enthalpies, which include the vibrations that these energies lack. r²SCAN+rVV10's mean errors, with their shares of the enthalpies' mean size, were 0.17 eV (5%) for 19 sublimations of halides, 0.10 eV (9%) for 13 gaseous dimers and adducts, 0.31 eV (33%) for 9 gas reactions that each exchange two to four F for Cl (half of it from InF₃ alone) and 0.33 eV (35%) for 4 reactions that form gaseous acetylacetonates. In the first two groups its values mostly lie above the enthalpies. On r²SCAN+rVV10's structures the four shares were 4, 8, 50 and 52% in HSE06-D3(BJ); 11, 10, 39 and 46% in rev-vdW-DF2; 43, 42, 41 and 53% in RPBE; 4, 5, 35 and 24% in ωB97M-V.", "Energies are electronic ones, extrapolated to no smearing, with no zero-point, thermal or entropy terms and no spin–orbit coupling. They hold for this slab and coverage, and the slab's size wasn't varied for this case."], "reacting_bonds": {"site_and_mechanism": "Ti goes to a bridging F of the same Li atom", "bonds_to_form": ["Br153–Li52", "Ti151–F129"], "bonds_to_break": ["Ti151–Br153"], "bonds_free_to_break_or_stay": ["F129–Li52"]}, "outcome": "One saddle was found on the path. After that the atoms had to be dragged into the product's bonding, and fell out of it when they were let go, so the path's end is no minimum. The path's end lies 0.42 eV above the saddle, so the whole step needs more than its barrier. The step's largest rise is from intermediate 2 to the products apart.", "values": [{"quantity": "barrier, for a part of the step", "definition": "The energy of the saddle less that of the path's start.", "eV": {"r²SCAN+rVV10": 0.13, "HSE06-D3(BJ)": 0.12, "rev-vdW-DF2": 0.17, "RPBE": 0.31, "ωB97M-V": 0.13}, "agreement": "The slab's 4 methods with dispersion span 0.05 eV, or 38% of r²SCAN+rVV10's value.", "zero_point_term_to_add_eV": {"r²SCAN+rVV10": -0.02}}, {"quantity": "saddle's energy from the gas, for a part of the step", "definition": "The energy of the saddle less that of the reactants apart. It's negative where the saddle lies below the gas's level.", "eV": {"r²SCAN+rVV10": -0.32, "HSE06-D3(BJ)": -0.72, "rev-vdW-DF2": -0.17, "RPBE": 0.6, "ωB97M-V": -0.31}, "agreement": "The slab's 4 methods with dispersion agree on the sign, and span 0.55 eV, or 172% of r²SCAN+rVV10's value. RPBE, without dispersion, has the opposite sign to r²SCAN+rVV10.", "zero_point_term_to_add_eV": {"r²SCAN+rVV10": -0.01}}, {"quantity": "largest rise", "definition": "Each method's own largest rise from one state to a later one, between the reactants and the products, among the states that it calculated. In r²SCAN+rVV10 it's from intermediate 2 to the products apart.", "eV": {"r²SCAN+rVV10": 0.64, "HSE06-D3(BJ)": 0.9, "rev-vdW-DF2": 0.57, "RPBE": 0.6, "ωB97M-V": 0.54}, "agreement": "The slab's 4 methods with dispersion span 0.36 eV, or 56% of r²SCAN+rVV10's value.", "zero_point_term_to_add_eV": {"r²SCAN+rVV10": 0.0}}, {"quantity": "adsorption energy", "definition": "The energy of intermediate 2 less that of the reactants apart. It's negative where the gas binds. That state is a chemically bound adduct, with Ti151–F129 formed. Only places near the reacting sites were searched.", "eV": {"r²SCAN+rVV10": -0.49, "HSE06-D3(BJ)": -0.92, "rev-vdW-DF2": -0.28, "RPBE": 0.52, "ωB97M-V": -0.49}, "agreement": "The slab's 4 methods with dispersion agree on the sign, and span 0.64 eV, or 131% of r²SCAN+rVV10's value. RPBE, without dispersion, has the opposite sign to r²SCAN+rVV10.", "zero_point_term_to_add_eV": {"r²SCAN+rVV10": 0.0}}, {"quantity": "reaction energy", "definition": "The energy of the products apart less that of the reactants apart. It's negative where the step releases energy. The surface after was relaxed from this path's end, and may not be in its lowest form.", "eV": {"r²SCAN+rVV10": 0.15, "HSE06-D3(BJ)": -0.02, "rev-vdW-DF2": 0.24, "RPBE": 0.26, "ωB97M-V": 0.06}, "agreement": "The slab's 4 methods with dispersion lie on both sides of zero, and span 0.26 eV, or 173% of r²SCAN+rVV10's value. RPBE, without dispersion, has the same sign as r²SCAN+rVV10.", "zero_point_term_to_add_eV": {"r²SCAN+rVV10": 0.0}}], "notes": ["The lowest adsorbed complex that was found, at -0.49 eV in r²SCAN+rVV10, is another form of intermediate 2, so no value counts from it.", "Where two minima follow each other on the path, the saddle between them wasn't located. They can differ in conformation or in bonding.", "The potential also found a route to the products apart with no saddle, whose top it puts at -0.1 eV, so the gas may be able to leave without crossing this one.", "No rate is given, since the barrier or the vibrations that were calculated don't support one."], "states": {"about": "All of these are r²SCAN+rVV10's, unless a key names another method. An atom's number is its place in the cell, and a bonded neighbour is any atom within about 1.3 times the sum of the covalent radii, which at a saddle can be a mere contact. Energies count from the surface before the step, with any arriving gas far away. An imaginary wavenumber is from DFT's curvature along a direction that the optimiser's model gave, so its size is a lower limit. A slab's gap and edges are those of the whole thin slab at its k-points, surface states and underside included, so they aren't the material's own. Where a molecule has no bound empty level, its LUMO is a state of its box. The dipole is the whole cell's, and is positive where its positive end is on top. A bond is called parted once it's over a fifth longer than at first, so its atoms can still be bonded neighbours.", "in_order": [{"state": "the surface before the step", "is": "a minimum", "lengths_Å": {"F129–Li52": 1.99}, "bonded_neighbours_Å": {"Li52": "F110 1.95, F129 1.99, F124 1.99, F122 1.99, F123 1.99", "F129": "Li52 1.99, Li62 1.99, Li61 1.99, Li58 1.99, Li60 2.00"}, "bader_charges_e": {"Li52": 0.92, "F129": -0.91}, "gap_eV": {"r²SCAN+rVV10": 7.77, "HSE06-D3(BJ)": 8.75}, "band_edges_from_the_vacuum_eV": {"r²SCAN+rVV10": {"highest_filled": -8.18, "lowest_empty": -0.41}, "HSE06-D3(BJ)": {"highest_filled": -9.27, "lowest_empty": -0.53}}, "dipole_e_Å": -0.02}, {"state": "the arriving gas", "is": "a molecule of TiBr₄", "lengths_Å": {"Ti151–Br153": 2.32}, "bonded_neighbours_Å": {"Ti151": "Br153 2.32, Br154 2.32, Br155 2.32, Br152 2.32", "Br153": "Ti151 2.32"}, "bader_charges_e": {"Ti151": 1.87, "Br153": -0.47}, "homo_lumo_gap_eV": {"r²SCAN+rVV10": 3.4, "HSE06-D3(BJ)": 4.3}}, {"state": "the path's start", "is": "a minimum", "energy_eV": -0.45, "lengths_Å": {"Br153–Li52": 3.06, "Ti151–F129": 3.75, "Ti151–Br153": 2.32, "F129–Li52": 1.99}, "bonded_neighbours_Å": {"Li52": "F110 1.95, F123 1.99, F124 1.99, F129 1.99, F122 1.99, Br153 3.06", "F129": "Li52 1.99, Li62 1.99, Li58 1.99, Li61 2.00, Li60 2.02", "Ti151": "Br152 2.32, Br153 2.32, Br155 2.32, Br154 2.32", "Br153": "Ti151 2.32, Li52 3.06"}, "bader_charges_e": {"Li52": 0.91, "F129": -0.92, "Ti151": 1.87, "Br153": -0.47, "sum over the atoms from the gas": 0.01}, "gap_eV": {"r²SCAN+rVV10": 3.32, "HSE06-D3(BJ)": 4.26}, "dipole_e_Å": -0.01, "other_bonds_since_the_reactants": "Li62–Br154 formed"}, {"state": "intermediate 1", "is": "a minimum", "energy_eV": -0.45, "lengths_Å": {"Br153–Li52": 3.12, "Ti151–F129": 3.77, "Ti151–Br153": 2.32, "F129–Li52": 1.99}, "other_bonds_since_the_reactants": "Li58–Br155 and Li62–Br154 formed"}, {"state": "the saddle", "is": "a saddle", "energy_eV": -0.32, "lengths_Å": {"Br153–Li52": 2.81, "Ti151–F129": 2.76, "Ti151–Br153": 2.34, "F129–Li52": 2.04}, "angles_deg": {"Ti151–Br153–Li52": 90, "F129–Li52–Br153": 88, "Br153–Ti151–F129": 84, "Li52–F129–Ti151": 98}, "imaginary_wavenumber_per_cm": 95, "bonded_neighbours_Å": {"Li52": "F110 1.98, F124 1.98, F123 2.00, F122 2.00, F129 2.04, Br153 2.81", "F129": "Li52 2.04, Li58 2.06, Li62 2.06, Li61 2.10", "Ti151": "Br152 2.33, Br153 2.34, Br154 2.34, Br155 2.35", "Br153": "Ti151 2.34, Li52 2.81"}, "bader_charges_e": {"Li52": 0.91, "F129": -0.91, "Ti151": 1.9, "Br153": -0.48}, "gap_eV": {"r²SCAN+rVV10": 2.95, "HSE06-D3(BJ)": 3.89}, "dipole_e_Å": -0.28, "other_bonds_since_the_reactants": "Li58–Br155 and Li62–Br154 formed, and Li60–F129 parted"}, {"state": "intermediate 2", "is": "a minimum", "energy_eV": -0.49, "lengths_Å": {"Br153–Li52": 2.78, "Ti151–F129": 2.04, "Ti151–Br153": 2.36, "F129–Li52": 2.17}, "bonded_neighbours_Å": {"Li52": "F124 1.91, F122 1.99, F123 1.99, F110 2.02, F129 2.17, Br153 2.78", "F129": "Ti151 2.04, Li52 2.17, Li58 2.25, Li62 2.26, Li61 2.41", "Ti151": "F129 2.04, Br153 2.36, Br152 2.37, Br155 2.41, Br154 2.41", "Br153": "Ti151 2.36, Li52 2.78"}, "bader_charges_e": {"Li52": 0.91, "F129": -0.84, "Ti151": 1.98, "Br153": -0.5}, "gap_eV": {"r²SCAN+rVV10": 2.54, "HSE06-D3(BJ)": 3.51}, "dipole_e_Å": -0.76, "other_bonds_since_the_reactants": "Li58–Br155 and Li62–Br154 formed, and Li60–F129 and Li61–F129 parted"}, {"state": "the path's end", "is": "no minimum, but the point to which the atoms were dragged", "energy_eV": 0.1, "lengths_Å": {"Br153–Li52": 2.55, "Ti151–F129": 1.73, "Ti151–Br153": 5.04, "F129–Li52": 5.53}, "other_bonds_since_the_reactants": "Li58–Br153, Li61–Br153 and Li62–Br153 formed, and Li58–F129, Li60–F129, Li61–F129 and Li62–F129 parted"}, {"state": "the surface after the step", "is": "a minimum", "lengths_Å": {"Br153–Li52": 2.55}, "bonded_neighbours_Å": {"Li52": "F124 1.87, F110 2.01, F122 2.04, F123 2.04, Br153 2.55", "Br153": "Li52 2.55, Li61 2.55, Li58 2.55, Li62 2.55"}, "bader_charges_e": {"Li52": 0.91, "Br153": -0.87}, "gap_eV": {"r²SCAN+rVV10": 5.93, "HSE06-D3(BJ)": 6.38}, "band_edges_from_the_vacuum_eV": {"r²SCAN+rVV10": {"highest_filled": -6.96, "lowest_empty": -1.03}, "HSE06-D3(BJ)": {"highest_filled": -7.52, "lowest_empty": -1.14}}, "dipole_e_Å": -0.42, "other_bonds_since_the_reactants": "Li58–Br153, Li61–Br153 and Li62–Br153 formed"}, {"state": "the leaving gas", "is": "a molecule of TiBr₃F", "lengths_Å": {"Ti151–F129": 1.74}, "bonded_neighbours_Å": {"F129": "Ti151 1.74", "Ti151": "F129 1.74, Br152 2.32, Br154 2.32, Br155 2.32"}, "bader_charges_e": {"F129": -0.59, "Ti151": 2.02}, "homo_lumo_gap_eV": {"r²SCAN+rVV10": 3.48, "HSE06-D3(BJ)": 4.38}}]}, "structures": {"about": "Positions in Å of the reacting groups and the atoms that hold them, with the vacuum along +z. The minima and saddles are r²SCAN+rVV10's. The slab is periodic in its plane, so two bonded atoms may be printed a cell apart.", "the path's start": "Li52 5.80 5.79 13.93; Li58 5.11 8.52 13.94; Li60 4.09 6.81 11.99; Li61 2.38 7.84 13.93; Li62 3.06 5.10 13.94; F110 5.79 5.79 11.98; F122 6.82 7.50 13.98; F123 4.77 4.09 13.99; F124 7.51 4.77 13.98; F129 4.09 6.81 14.01; Ti151 4.30 6.36 17.73; Br152 4.32 6.28 20.05; Br153 6.36 5.64 16.94; Br154 2.62 4.95 16.95; Br155 3.90 8.55 17.07", "the saddle": "Li52 5.82 5.78 13.99; Li58 5.13 8.54 14.01; Li60 4.09 6.81 11.89; Li61 2.36 7.85 13.98; Li62 3.05 5.09 14.01; F110 5.77 5.81 12.01; F122 6.82 7.50 13.98; F123 4.77 4.08 13.98; F124 7.52 4.76 13.95; F129 4.11 6.80 14.45; Ti151 4.31 6.70 17.20; Br152 4.36 6.68 19.53; Br153 6.26 5.49 16.75; Br154 2.31 5.54 16.84; Br155 4.47 9.01 16.83", "the surface after the step": "Li52 5.93 5.72 14.04; Li58 5.19 8.65 14.04; Li60 4.09 6.82 11.87; Li61 2.26 7.91 14.04; Li62 2.99 4.98 14.04; F110 5.76 5.81 12.04; F122 6.87 7.52 13.95; F123 4.78 4.03 13.95; F124 7.52 4.75 13.99; Br153 4.09 6.81 15.42"}, "run_times": ["search for a molecule's low forms with the learned potential OrbMol-v2, 2 runs (5 atoms): 10 to 13 s each on 8 vCPUs (AMD EPYC, Intel Xeon).", "search for the step's paths with the learned potential PET-MAD and D3(BJ) (155 atoms): 6,634 s on 16 vCPUs (AMD EPYC).", "r²SCAN+rVV10 relaxation, with the learned potential PET-MAD choosing the steps, 7 runs (150 to 155 atoms): 31 to 110 s each on 16 vCPUs (AMD EPYC, Intel Xeon).", "r²SCAN+rVV10 single point, with a search for lower electronic states, 12 runs (150 to 155 atoms): 37 to 183 s each on 16 vCPUs (AMD EPYC, AMD EPYC 9755, Intel Xeon, Intel Xeon 6975P-C).", "r²SCAN+rVV10 relaxation of a molecule in the DFT code, with the learned potential PET-MAD choosing the steps, 3 runs (5 atoms): 19 to 38 s each on 8 vCPUs (AMD EPYC, Intel Xeon 6975P-C).", "r²SCAN+rVV10 single point of a molecule in the DFT code, with a search for lower electronic states, 5 runs (5 atoms): 43 to 77 s each on 8 vCPUs (AMD EPYC, AMD EPYC 9755, Intel Xeon).", "r²SCAN+rVV10 search for saddles and their ends in the DFT code, with the learned potential PET-MAD choosing the steps (155 atoms): 2,940 s on 16 vCPUs (AMD EPYC).", "rev-vdW-DF2 single point of a molecule in the DFT code, with a search for lower electronic states, 4 runs (5 atoms): 27 to 51 s each on 8 vCPUs (AMD EPYC 9755, Intel Xeon).", "RPBE single point of a molecule in the DFT code, with a search for lower electronic states, 4 runs (5 atoms): 13 to 18 s each on 8 vCPUs (AMD EPYC 9755, Intel Xeon).", "HSE06-D3(BJ) single point of a molecule in the DFT code, with a search for lower electronic states, 3 runs (5 atoms): 9 to 10 s each on one H100.", "ωB97M-V single point of a molecule in the DFT code, with a search for lower electronic states, 3 runs (5 atoms): 12 to 15 s each on one H100.", "rev-vdW-DF2 single point, with a search for lower electronic states, 4 runs (150 to 155 atoms): 28 to 82 s each on 16 vCPUs (AMD EPYC, AMD EPYC 9755, Intel Xeon 6975P-C).", "RPBE single point, with a search for lower electronic states, 4 runs (150 to 155 atoms): 17 to 51 s each on 16 vCPUs (AMD EPYC, Intel Xeon).", "HSE06-D3(BJ) single point, with a search for lower electronic states (150 atoms): 21 s on one H200.", "ωB97M-V single point, with a search for lower electronic states (150 atoms): 25 s on one H200.", "rev-vdW-DF2 single points on 3 structures in the DFT code, with a search for lower electronic states (155 atoms): 228 s on 16 vCPUs (AMD EPYC 9755).", "RPBE single points on 3 structures in the DFT code, with a search for lower electronic states (155 atoms): 74 s on 16 vCPUs (AMD EPYC).", "HSE06-D3(BJ) single points on 3 structures in the DFT code, with a search for lower electronic states (155 atoms): 38 s on one H100.", "ωB97M-V single points on 3 structures in the DFT code, with a search for lower electronic states (155 atoms): 78 s on one H100.", "r²SCAN+rVV10 force constants by finite differences in the DFT code, 6 runs (150 to 155 atoms): 1,099 to 3,459 s each on 16 vCPUs (AMD EPYC, AMD EPYC 9755, Intel Xeon, Intel Xeon 6975P-C).", "r²SCAN+rVV10 force constants by finite differences in the DFT code, 2 runs (5 atoms): 181 to 199 s each on 8 vCPUs (AMD EPYC 9755, Intel Xeon).", "HSE06-D3(BJ) single point, with a search for lower electronic states, 2 runs (155 atoms): 15 s each on one H100.", "ωB97M-V single point, with a search for lower electronic states, 2 runs (155 atoms): 25 to 28 s each on one H100.", "search for bound states with the learned potential PET-MAD and D3(BJ) (155 atoms): 333 s on 16 vCPUs (AMD EPYC).", "search for low forms with the learned potential PET-MAD and D3(BJ) (150 atoms): 1,631 s on 16 vCPUs (AMD EPYC).", "HSE06-D3(BJ) single point, with a search for lower electronic states (150 atoms): 216 s on 16 vCPUs (Intel Xeon).", "ωB97M-V single point, with a search for lower electronic states (150 atoms): 703 s on 16 vCPUs (Intel Xeon).", "r²SCAN+rVV10 relaxation of a molecule in the DFT code, with the learned potential OrbMol-v2 choosing the steps, 2 runs (5 atoms): 27 to 39 s each on 16 vCPUs (Intel Xeon).", "HSE06-D3(BJ) single point of a molecule in the DFT code, with a search for lower electronic states (5 atoms): 21 s on 16 vCPUs (AMD EPYC).", "ωB97M-V single point of a molecule in the DFT code, with a search for lower electronic states (5 atoms): 73 s on 16 vCPUs (Intel Xeon)."]}